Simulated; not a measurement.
{"formula": "Ti2TaMo2", "space_group": "R-3m", "property": "plasma frequency and Fermi velocity", "method": {"name": "r²SCAN", "program": "The DFT code and BoltzTraP2 26.3.1", "known_error": "In our tests on 28 metals, its plasma frequencies missed the measured ones by 13% in the median and were mostly too high, most of all in the magnets Fe and FeSn, at 1.7 and 2.6 times the measured."}, "notes": ["BoltzTraP2 interpolated the bands from 2000 irreducible k-points. The sums over the Fermi surface are at 300 K, without spin–orbit coupling. The plasma frequency is Drude's, unscreened. All electrons are taken to have one mean free path λ, which isn't calculated. Correlations that make electrons heavier are left out.", "These are the figures of the magnetic order that is given, and can change much with that order."], "caution": "The crystal's structure or ground state is in some doubt; see the notes after the results.", "structure": {"cell": {"a": 4.505, "c": 14.006}, "sites": [["Ti", "6c", 0, 0, 0.2107], ["Ta", "3a", 0, 0, 0], ["Mo", "6c", 0, 0, 0.407]], "relaxed_in": "r²SCAN", "starting_structure": "a calculated one from the Alexandria database"}, "values": {"plasma_frequency_eV": 3.96, "rms_fermi_velocity_1e5_m_per_s": 3.04, "resistivity_times_mean_free_path_1e-16_ohm_m2": 10.4, "lowest_plasma_frequency_eV": 3.88, "highest_plasma_frequency_eV": 4.12, "resistivity_times_mean_free_path_along_best_axis_1e-16_ohm_m2": 10.0, "resistivity_times_mean_free_path_along_worst_axis_1e-16_ohm_m2": 10.6, "spin_polarisation_of_current_percent": 1}, "ground_state": {"method": "r²SCAN", "program": "dft", "energy_above_hull_meV_per_atom": 0, "magnetic_order": "ferromagnetic", "kind_of_order_is_decided_in_this_method": false}, "notes_on_the_results": {"notes": ["The plasma frequency is 3.88 eV in the ab plane and 4.12 along c, with a root mean square of 3.96.", "The resistivity times λ is 10.6 × 10⁻¹⁶ Ω m² in the ab plane and 10.0 along c, with a harmonic mean of 10.4.", "The mean plasma frequency is 2.82 eV for the majority spin and 2.79 eV for the minority spin, which add in squares. In these sums the two spins have 0.51 and 0.56 states per eV and atom, with root-mean-square velocities of 3.13 and 2.96 × 10⁵ m/s. With one relaxation time, the current's spin polarisation is 1%, in favour of the majority spin.", "The remaining notes are on the crystal's structure and ground state.", "The magnetic order is undecided, since the lowest states are too close to rank with confidence. DFT often gives a metal weak moments that the real one lacks, so this one's may not be real."]}, "run_times": {"this_property": ["r²SCAN single point with band energies (5 atoms, 11×11×11 k-mesh, bands at 94 k-points, spin-polarised): 33 s on 4 vCPUs (AMD EPYC).", "r²SCAN single point with band energies, 7 runs (5 atoms, 11×11×11 k-mesh, spin-polarised): from 11 s (bands at 320 k-points) to 31 s (bands at 280 k-points) on 16 vCPUs, summing to 2.4 min.", "BoltzTraP2, band interpolation and Boltzmann transport, 4 runs (5 atoms, 10 bands): from 5 s (94 irreducible k-points) to 26 s (2,000 irreducible k-points) on 4 vCPUs (Intel Xeon), summing to 45 s.", "Together these used 44 vCPU-minutes."]}}